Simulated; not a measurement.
{"material": "amorphous Si₀.₅Sr₀.₅O₁.₀₉N₀.₂₇ on GaN", "family": "amorphous insulators on GaN and silicon carbide", "design": {"channel": "GaN", "host": "Si", "guest": "Sr", "share": 0.5, "nitrogen": 0.2}, "what": "one periodic stack of amorphous Si₀.₅Sr₀.₅O₁.₀₉N₀.₂₇ and GaN(0001), with two interfaces", "formula": "Ga120Sr25H18N136O60Si25", "method": "Quenched from the melt with the learned potential PET-MAD, and partly relaxed in r²SCAN with the channel's inner planes held. The barriers use this stack's line-up, HSE06 edges for the channel, and dielectric-dependent PBE0 edges for the vibrating glass. The channel is two mirrored halves, whose backs are capped with hydrogen and face each other across a gap.", "check_against_measurements": {"summary": "Barriers for holes were compared with 18 photoemission values from three groups, mostly of simple oxides on GaN. A change of insulator within one group's values was 0.63 eV off, against 1.03 eV for predicting no change, but among the metal oxides alone it was hardly better than predicting no change. Barriers for electrons failed the same check (1.6 eV off, no better than no change), and oxynitrides, the interface's own dipole and the other properties are unchecked.", "properties": {"barrier for holes": {"bar": "missed, with an error in a change of 0.63 eV, where 0.5 was allowed and predicting no change gives 1.03", "least_change_taken_as_resolved": "0.65 eV"}}, "failed": {"barrier for electrons": "an error in a change of 1.63 eV, against a bar of 0.50 and 1.60 for predicting no change"}}, "caveats": ["By our own rule, a cell is partly crystallised if its cations' strongest Bragg peak is over half a perfect crystal's. Glassy ones have 0.15 to 0.4 of it, and some lie between.", "The hybrid's gaps of these glasses can miss those of real films by about 2 eV either way. Silica's is 9.9 eV against a measured 8.9 (Afanas'ev and Stesmans, 2000), and MgO's barriers on GaN are 2.3 eV for holes and 0.1 for electrons, against a measured 1.2 and 2.8 (Supardan and colleagues, 2019)."], "caution": "Some of these results are doubtful; see the notes after them.", "against_photoemission": "This very pair wasn't compared. In the check's SiO₂ on GaN, the barrier for holes is within 0.1 eV of the median of 2 series of measurements (whose values span 1.2 eV). Nitrogen moves the valence edge, and this design may miss by another amount.", "quench_ps": 13.8, "partly_crystallised": false, "strongest_bragg_peak_of_the_cations": 0.159, "barriers_ev": {"electrons": 2.071, "holes": 0.37}, "r2scan_gap_at_one_k_point_ev": 0.631, "largest_force_left_ev_angstrom": 0.113, "structure_from_learned_potential": {"lattice_angstrom": [[9.567, 5.524, 0.0], [-9.567, 5.524, 0.0], [0.0, 0.0, 50.048]], "sites_fractional": [["Ga", 0.999, 0.4989, 0.564], ["Ga", 0.1713, 0.8344, 0.5599], ["Ga", 0.9997, 0.0001, 0.5611], ["Ga", 0.1687, 0.3334, 0.56], ["Ga", 0.3301, 0.6666, 0.5603], ["Ga", 0.339, 0.1649, 0.5619], ["Ga", 0.5163, 0.524, 0.5592], ["Ga", 0.6561, 0.8048, 0.5638], ["Ga", 0.5081, 0.0015, 0.5618], ["Ga", 0.6656, 0.3342, 0.5631], ["Ga", 0.8368, 0.666, 0.5517], ["Ga", 0.8347, 0.1638, 0.5602], ["N", 0.1638, 0.6654, 0.5471], ["N", 0.3396, 0.0012, 0.5484], ["N", 0.1706, 0.1642, 0.5485], ["N", 0.3345, 0.5015, 0.5482], ["N", 0.5029, 0.8318, 0.5495], ["N", 0.4985, 0.34, 0.5492], ["N", 0.6778, 0.6708, 0.5423], ["N", 0.8256, 0.9878, 0.5497], ["N", 0.6708, 0.1697, 0.5482], ["N", 0.8329, 0.4959, 0.5479], ["N", 0.0048, 0.8368, 0.5481], ["N", 0.0013, 0.3344, 0.5482], ["Ga", 0.1659, 0.6657, 0.5088], ["Ga", 0.335, 0.0007, 0.509], ["Ga", 0.1681, 0.1667, 0.509], ["Ga", 0.3331, 0.5001, 0.5089], ["Ga", 0.5009, 0.8335, 0.5096], ["Ga", 0.4999, 0.3343, 0.5096], ["Ga", 0.666, 0.6674, 0.5054], ["Ga", 0.8311, 0.997, 0.5098], ["Ga", 0.6672, 0.1671, 0.5092], ["Ga", 0.8332, 0.4963, 0.5083], ["Ga", 0.0027, 0.8361, 0.5078], ["Ga", 0.0001, 0.3341, 0.5092], ["N", 0.0, 0.5, 0.4959], ["N", 0.1667, 0.8333, 0.4959], ["N", 0.0, 0.0, 0.4959], ["N", 0.1667, 0.3333, 0.4959], ["N", 0.3333, 0.6667, 0.4959], ["N", 0.3333, 0.1667, 0.4959], ["N", 0.5, 0.5, 0.4959], ["N", 0.6667, 0.8333, 0.4959], ["N", 0.5, 0.0, 0.4959], ["N", 0.6667, 0.3333, 0.4959], ["N", 0.8333, 0.6667, 0.4959], ["N", 0.8333, 0.1667, 0.4959], ["Ga", 0.0, 0.5, 0.4568], ["Ga", 0.1667, 0.8333, 0.4568], ["Ga", 0.0, 0.0, 0.4568], ["Ga", 0.1667, 0.3333, 0.4568], ["Ga", 0.3333, 0.6667, 0.4568], ["Ga", 0.3333, 0.1667, 0.4568], ["Ga", 0.5, 0.5, 0.4568], ["Ga", 0.6667, 0.8333, 0.4568], ["Ga", 0.5, 0.0, 0.4568], ["Ga", 0.6667, 0.3333, 0.4568], ["Ga", 0.8333, 0.6667, 0.4568], ["Ga", 0.8333, 0.1667, 0.4568], ["N", 0.1667, 0.6667, 0.444], ["N", 0.3333, 1.0, 0.444], ["N", 0.1667, 0.1667, 0.444], ["N", 0.3333, 0.5, 0.444], ["N", 0.5, 0.8333, 0.444], ["N", 0.5, 0.3333, 0.444], ["N", 0.6667, 0.6667, 0.444], ["N", 0.8333, 1.0, 0.444], ["N", 0.6667, 0.1667, 0.444], ["N", 0.8333, 0.5, 0.444], ["N", 0.0, 0.8333, 0.444], ["N", 1.0, 0.3333, 0.444], ["Ga", 0.1667, 0.6667, 0.4049], ["Ga", 0.3333, 1.0, 0.4049], ["Ga", 0.1667, 0.1667, 0.4049], ["Ga", 0.3333, 0.5, 0.4049], ["Ga", 0.5, 0.8333, 0.4049], ["Ga", 0.5, 0.3333, 0.4049], ["Ga", 0.6667, 0.6667, 0.4049], ["Ga", 0.8333, 1.0, 0.4049], ["Ga", 0.6667, 0.1667, 0.4049], ["Ga", 0.8333, 0.5, 0.4049], ["Ga", 0.0, 0.8333, 0.4049], ["Ga", 1.0, 0.3333, 0.4049], ["N", 0.0, 0.5, 0.3921], ["N", 0.1667, 0.8333, 0.3921], ["N", 0.0, 0.0, 0.3921], ["N", 0.1667, 0.3333, 0.3921], ["N", 0.3333, 0.6667, 0.3921], ["N", 0.3333, 0.1667, 0.3921], ["N", 0.5, 0.5, 0.3921], ["N", 0.6667, 0.8333, 0.3921], ["N", 0.5, 0.0, 0.3921], ["N", 0.6667, 0.3333, 0.3921], ["N", 0.8333, 0.6667, 0.3921], ["N", 0.8333, 0.1667, 0.3921], ["Ga", 0.0, 0.5, 0.353], ["Ga", 0.1667, 0.8333, 0.353], ["Ga", 0.0, 0.0, 0.353], ["Ga", 0.1667, 0.3333, 0.353], ["Ga", 0.3333, 0.6667, 0.353], ["Ga", 0.3333, 0.1667, 0.353], ["Ga", 0.5, 0.5, 0.353], ["Ga", 0.6667, 0.8333, 0.353], ["Ga", 0.5, 0.0, 0.353], ["Ga", 0.6667, 0.3333, 0.353], ["Ga", 0.8333, 0.6667, 0.353], ["Ga", 0.8333, 0.1667, 0.353], ["N", 0.1667, 0.6667, 0.3402], ["N", 0.3333, 1.0, 0.3402], ["N", 0.1667, 0.1667, 0.3402], ["N", 0.3333, 0.5, 0.3402], ["N", 0.5, 0.8333, 0.3402], ["N", 0.5, 0.3333, 0.3402], ["N", 0.6667, 0.6667, 0.3402], ["N", 0.8333, 1.0, 0.3402], ["N", 0.6667, 0.1667, 0.3402], ["N", 0.8333, 0.5, 0.3402], ["N", 0.0, 0.8333, 0.3402], ["N", 1.0, 0.3333, 0.3402], ["H", 0.3333, 1.0, 0.3199], ["H", 0.1667, 0.1667, 0.3199], ["H", 0.3333, 0.5, 0.3199], ["H", 0.5, 0.8333, 0.3199], ["H", 0.6667, 0.6667, 0.3199], ["H", 0.6667, 0.1667, 0.3199], ["H", 0.8333, 0.5, 0.3199], ["H", 0.0, 0.8333, 0.3199], ["H", 1.0, 0.3333, 0.3199], ["Ga", 0.9961, 0.4982, 0.9967], ["Ga", 0.166, 0.83, 0.0075], ["Ga", 0.007, 0.0034, 0.0014], ["Ga", 0.171, 0.3419, 0.0002], ["Ga", 0.3395, 0.6712, 0.9967], ["Ga", 0.2996, 0.1536, 0.9989], ["Ga", 0.5059, 0.5016, 0.001], ["Ga", 0.6704, 0.832, 0.0017], ["Ga", 0.4982, 0.0014, 0.0], ["Ga", 0.6569, 0.324, 0.9984], ["Ga", 0.8353, 0.6663, 0.001], ["Ga", 0.8501, 0.1612, 0.9986], ["N", 0.1672, 0.663, 0.0118], ["N", 0.3302, 0.0026, 0.0128], ["N", 0.1616, 0.1781, 0.0166], ["N", 0.3393, 0.5065, 0.0117], ["N", 0.5019, 0.8367, 0.0121], ["N", 0.4866, 0.3212, 0.0106], ["N", 0.6694, 0.6655, 0.0147], ["N", 0.8363, 0.9934, 0.0143], ["N", 0.6733, 0.1641, 0.0108], ["N", 0.8264, 0.4933, 0.0112], ["N", 0.0006, 0.8314, 0.0143], ["N", 0.0032, 0.3396, 0.0124], ["Ga", 0.1666, 0.6631, 0.0518], ["Ga", 0.3348, 0.0026, 0.0526], ["Ga", 0.1667, 0.1687, 0.0536], ["Ga", 0.3337, 0.5004, 0.0512], ["Ga", 0.4999, 0.8332, 0.0514], ["Ga", 0.498, 0.3314, 0.0509], ["Ga", 0.667, 0.6667, 0.0527], ["Ga", 0.8338, 0.9998, 0.0524], ["Ga", 0.669, 0.1669, 0.0508], ["Ga", 0.8327, 0.4985, 0.0509], ["Ga", 0.9982, 0.8333, 0.0532], ["Ga", 0.0006, 0.3339, 0.0512], ["N", 0.0, 0.5, 0.0647], ["N", 0.1667, 0.8333, 0.0647], ["N", 0.0, 0.0, 0.0647], ["N", 0.1667, 0.3333, 0.0647], ["N", 0.3333, 0.6667, 0.0647], ["N", 0.3333, 0.1667, 0.0647], ["N", 0.5, 0.5, 0.0647], ["N", 0.6667, 0.8333, 0.0647], ["N", 0.5, 0.0, 0.0647], ["N", 0.6667, 0.3333, 0.0647], ["N", 0.8333, 0.6667, 0.0647], ["N", 0.8333, 0.1667, 0.0647], ["Ga", 0.0, 0.5, 0.1038], ["Ga", 0.1667, 0.8333, 0.1038], ["Ga", 0.0, 0.0, 0.1038], ["Ga", 0.1667, 0.3333, 0.1038], ["Ga", 0.3333, 0.6667, 0.1038], ["Ga", 0.3333, 0.1667, 0.1038], ["Ga", 0.5, 0.5, 0.1038], ["Ga", 0.6667, 0.8333, 0.1038], ["Ga", 0.5, 0.0, 0.1038], ["Ga", 0.6667, 0.3333, 0.1038], ["Ga", 0.8333, 0.6667, 0.1038], ["Ga", 0.8333, 0.1667, 0.1038], ["N", 0.1667, 0.6667, 0.1166], ["N", 0.3333, 1.0, 0.1166], ["N", 0.1667, 0.1667, 0.1166], ["N", 0.3333, 0.5, 0.1166], ["N", 0.5, 0.8333, 0.1166], ["N", 0.5, 0.3333, 0.1166], ["N", 0.6667, 0.6667, 0.1166], ["N", 0.8333, 1.0, 0.1166], ["N", 0.6667, 0.1667, 0.1166], ["N", 0.8333, 0.5, 0.1166], ["N", 0.0, 0.8333, 0.1166], ["N", 1.0, 0.3333, 0.1166], ["Ga", 0.1667, 0.6667, 0.1557], ["Ga", 0.3333, 1.0, 0.1557], ["Ga", 0.1667, 0.1667, 0.1557], ["Ga", 0.3333, 0.5, 0.1557], ["Ga", 0.5, 0.8333, 0.1557], ["Ga", 0.5, 0.3333, 0.1557], ["Ga", 0.6667, 0.6667, 0.1557], ["Ga", 0.8333, 1.0, 0.1557], ["Ga", 0.6667, 0.1667, 0.1557], ["Ga", 0.8333, 0.5, 0.1557], ["Ga", 0.0, 0.8333, 0.1557], ["Ga", 1.0, 0.3333, 0.1557], ["N", 0.0, 0.5, 0.1685], ["N", 0.1667, 0.8333, 0.1685], ["N", 0.0, 0.0, 0.1685], ["N", 0.1667, 0.3333, 0.1685], ["N", 0.3333, 0.6667, 0.1685], ["N", 0.3333, 0.1667, 0.1685], ["N", 0.5, 0.5, 0.1685], ["N", 0.6667, 0.8333, 0.1685], ["N", 0.5, 0.0, 0.1685], ["N", 0.6667, 0.3333, 0.1685], ["N", 0.8333, 0.6667, 0.1685], ["N", 0.8333, 0.1667, 0.1685], ["Ga", 0.0, 0.5, 0.2076], ["Ga", 0.1667, 0.8333, 0.2076], ["Ga", 0.0, 0.0, 0.2076], ["Ga", 0.1667, 0.3333, 0.2076], ["Ga", 0.3333, 0.6667, 0.2076], ["Ga", 0.3333, 0.1667, 0.2076], ["Ga", 0.5, 0.5, 0.2076], ["Ga", 0.6667, 0.8333, 0.2076], ["Ga", 0.5, 0.0, 0.2076], ["Ga", 0.6667, 0.3333, 0.2076], ["Ga", 0.8333, 0.6667, 0.2076], ["Ga", 0.8333, 0.1667, 0.2076], ["N", 0.1667, 0.6667, 0.2204], ["N", 0.3333, 1.0, 0.2204], ["N", 0.1667, 0.1667, 0.2204], ["N", 0.3333, 0.5, 0.2204], ["N", 0.5, 0.8333, 0.2204], ["N", 0.5, 0.3333, 0.2204], ["N", 0.6667, 0.6667, 0.2204], ["N", 0.8333, 1.0, 0.2204], ["N", 0.6667, 0.1667, 0.2204], ["N", 0.8333, 0.5, 0.2204], ["N", 0.0, 0.8333, 0.2204], ["N", 1.0, 0.3333, 0.2204], ["H", 0.3333, 1.0, 0.2407], ["H", 0.1667, 0.1667, 0.2407], ["H", 0.3333, 0.5, 0.2407], ["H", 0.5, 0.8333, 0.2407], ["H", 0.6667, 0.6667, 0.2407], ["H", 0.6667, 0.1667, 0.2407], ["H", 0.8333, 0.5, 0.2407], ["H", 0.0, 0.8333, 0.2407], ["H", 1.0, 0.3333, 0.2407], ["Sr", 0.7282, 0.0782, 0.6372], ["N", 0.9322, 0.2726, 0.7628], ["O", 0.6501, 0.4913, 0.8448], ["O", 0.331, 0.2841, 0.681], ["Sr", 0.7489, 0.749, 0.6827], ["O", 0.1938, 0.3345, 0.7818], ["O", 0.8461, 0.9416, 0.8408], ["O", 0.5966, 0.1206, 0.9198], ["O", 0.5643, 0.5328, 0.9654], ["O", 0.0056, 0.3173, 0.9073], ["Sr", 0.8324, 0.2811, 0.9394], ["Si", 0.1576, 0.6786, 0.6069], ["N", 0.5813, 0.8397, 0.8613], ["N", 0.9077, 0.1416, 0.9642], ["Si", 0.5007, 0.4226, 0.8596], ["O", 0.3154, 0.1676, 0.7812], ["Si", 0.0906, 0.7297, 0.6617], ["O", 0.6692, 0.8703, 0.6566], ["Si", 0.2519, 0.6461, 0.7507], ["O", 0.5335, 0.3978, 0.8904], ["O", 0.1859, 0.695, 0.6397], ["O", 0.0171, 0.3719, 0.6971], ["O", 0.043, 0.0706, 0.7661], ["Si", 0.3135, 0.2155, 0.7117], ["O", 0.7327, 0.6342, 0.7703], ["Si", 0.5129, 0.1425, 0.9446], ["N", 0.135, 0.6297, 0.7273], ["O", 0.1683, 0.827, 0.5972], ["O", 0.5996, 0.643, 0.7288], ["O", 0.1082, 0.2012, 0.8743], ["Si", 0.4254, 0.4513, 0.6696], ["O", 0.3652, 0.1491, 0.6014], ["Si", 0.9868, 0.6748, 0.8444], ["O", 0.3376, 0.5646, 0.7437], ["Sr", 0.7352, 0.7001, 0.818], ["Si", 0.0045, 0.5064, 0.7077], ["O", 0.9999, 0.1746, 0.6402], ["O", 0.8724, 0.1617, 0.5964], ["N", 0.6507, 0.8214, 0.7739], ["Si", 0.5515, 0.9466, 0.8377], ["O", 0.2987, 0.6759, 0.5967], ["N", 0.5777, 0.6459, 0.5916], ["O", 0.3831, 0.3706, 0.7293], ["Si", 0.698, 0.6811, 0.9535], ["O", 0.0156, 0.5825, 0.6777], ["O", 0.159, 0.3059, 0.5973], ["Sr", 0.8093, 0.3647, 0.8285], ["O", 0.6772, 0.8091, 0.965], ["O", 0.1521, 0.5508, 0.7771], ["N", 0.6417, 0.3322, 0.6], ["Si", 0.5264, 0.1716, 0.6115], ["O", 0.4991, 0.8914, 0.8074], ["Si", 0.2782, 0.8215, 0.8633], ["O", 0.3516, 0.6826, 0.9608], ["O", 0.0142, 0.3538, 0.8136], ["Sr", 0.1513, 0.947, 0.9314], ["O", 0.8455, 0.7004, 0.9645], ["Sr", 0.278, 0.9248, 0.7917], ["Sr", 0.1666, 0.9942, 0.6332], ["Si", 0.4324, 0.5363, 0.7241], ["O", 0.9298, 0.6417, 0.8142], ["O", 0.4449, 0.5438, 0.8577], ["Sr", 0.5374, 0.3588, 0.7646], ["O", 0.2532, 0.8813, 0.8907], ["Sr", 0.4181, 0.4183, 0.9289], ["Sr", 0.4626, 0.1461, 0.8838], ["Si", 0.4473, 0.6807, 0.873], ["O", 0.0184, 0.0277, 0.5985], ["O", 0.5442, 0.1605, 0.6436], ["N", 0.004, 0.535, 0.6007], ["O", 0.8455, 0.4574, 0.7176], ["Si", 0.7632, 0.2339, 0.7676], ["O", 0.97, 0.7509, 0.6476], ["Si", 0.0634, 0.162, 0.9557], ["Sr", 0.1765, 0.5375, 0.9312], ["Sr", 0.9283, 0.596, 0.7625], ["O", 0.3792, 0.276, 0.8487], ["O", 0.3058, 0.6888, 0.8629], ["O", 0.2012, 0.8744, 0.6747], ["Sr", 0.086, 0.0024, 0.8528], ["O", 0.534, 0.0351, 0.5987], ["Sr", 0.4741, 0.7182, 0.6315], ["Si", 0.1769, 0.1767, 0.7854], ["O", 0.6861, 0.671, 0.9218], ["Si", 0.0016, 0.1777, 0.8978], ["O", 0.384, 0.1553, 0.9315], ["O", 0.3334, 0.4684, 0.6459], ["Si", 0.7589, 0.9865, 0.8603], ["N", 0.7088, 0.0903, 0.8428], ["O", 0.0589, 0.1176, 0.923], ["O", 0.8408, 0.0486, 0.8891], ["Si", 0.0679, 0.38, 0.7828], ["O", 0.4166, 0.9586, 0.8496], ["N", 0.3755, 0.8142, 0.7595], ["Sr", 0.4342, 0.3979, 0.612], ["O", 0.4382, 0.1792, 0.716], ["O", 0.4112, 0.5526, 0.6927], ["Si", 0.0143, 0.1688, 0.6084], ["Si", 0.0412, 0.9607, 0.742], ["O", 0.1091, 0.873, 0.7554], ["O", 0.9257, 0.7609, 0.8606], ["Si", 0.5426, 0.8908, 0.7731], ["Sr", 0.7823, 0.5794, 0.8909], ["O", 0.1597, 0.7944, 0.8408], ["Sr", 0.9678, 0.1699, 0.7212], ["N", 0.8668, 0.8633, 0.7333], ["N", 0.1286, 0.0597, 0.9704], ["N", 0.1519, 0.0845, 0.7187], ["Sr", 0.7953, 0.5672, 0.6196], ["O", 0.1923, 0.3296, 0.9608], ["O", 0.624, 0.2827, 0.9612], ["N", 0.7361, 0.3519, 0.7813], ["O", 0.4191, 0.6446, 0.9042], ["N", 0.5881, 0.4974, 0.6601], ["Sr", 0.8547, 0.0561, 0.7976], ["Sr", 0.5421, 0.8568, 0.9338], ["Sr", 0.2844, 0.9119, 0.719], ["Sr", 0.6252, 0.3185, 0.6842], ["O", 0.9945, 0.4991, 0.9605], ["O", 0.4607, 0.0026, 0.9633], ["N", 0.6457, 0.0651, 0.7661], ["Sr", 0.2024, 0.3611, 0.8385], ["Si", 0.7197, 0.7519, 0.7523], ["O", 0.11, 0.1283, 0.8147], ["Sr", 0.0991, 0.4263, 0.6505], ["O", 0.9554, 0.5424, 0.8626]]}, "structure_after_r2scan": {"lattice_angstrom": [[9.567, 5.524, 0.0], [-9.567, 5.524, 0.0], [0.0, 0.0, 50.048]], "sites_fractional": [["Ga", 0.9984, 0.499, 0.5641], ["Ga", 0.1716, 0.8346, 0.5602], ["Ga", 0.9998, 0.0002, 0.5611], ["Ga", 0.1674, 0.3326, 0.5601], ["Ga", 0.3297, 0.6664, 0.5604], ["Ga", 0.3384, 0.1648, 0.562], ["Ga", 0.5158, 0.5238, 0.5594], ["Ga", 0.6564, 0.8049, 0.5639], ["Ga", 0.5072, 0.0011, 0.5619], ["Ga", 0.6651, 0.3338, 0.5631], ["Ga", 0.8359, 0.6658, 0.5527], ["Ga", 0.8339, 0.1632, 0.5602], ["N", 0.1639, 0.6657, 0.547], ["N", 0.3394, 0.0012, 0.5483], ["N", 0.1705, 0.1644, 0.5483], ["N", 0.3337, 0.5011, 0.5482], ["N", 0.5026, 0.8317, 0.5494], ["N", 0.4981, 0.3397, 0.5491], ["N", 0.6773, 0.6703, 0.5424], ["N", 0.8263, 0.9883, 0.5494], ["N", 0.6702, 0.1688, 0.5481], ["N", 0.8325, 0.4961, 0.5479], ["N", 0.0045, 0.8365, 0.5483], ["N", 0.0007, 0.3339, 0.5482], ["Ga", 0.1658, 0.6658, 0.5089], ["Ga", 0.335, 0.0007, 0.5091], ["Ga", 0.1681, 0.1668, 0.5092], ["Ga", 0.3328, 0.5001, 0.509], ["Ga", 0.5009, 0.8336, 0.5098], ["Ga", 0.4997, 0.3343, 0.5098], ["Ga", 0.6664, 0.6675, 0.5056], ["Ga", 0.831, 0.997, 0.5099], ["Ga", 0.6672, 0.167, 0.5093], ["Ga", 0.8331, 0.4967, 0.5086], ["Ga", 0.0023, 0.8358, 0.5082], ["Ga", 0.0, 0.3341, 0.5093], ["N", 0.0, 0.5, 0.4959], ["N", 0.1667, 0.8333, 0.4959], ["N", 0.0, 0.0, 0.4959], ["N", 0.1667, 0.3333, 0.4959], ["N", 0.3333, 0.6667, 0.4959], ["N", 0.3333, 0.1667, 0.4959], ["N", 0.5, 0.5, 0.4959], ["N", 0.6667, 0.8333, 0.4959], ["N", 0.5, 0.0, 0.4959], ["N", 0.6667, 0.3333, 0.4959], ["N", 0.8333, 0.6667, 0.4959], ["N", 0.8333, 0.1667, 0.4959], ["Ga", 0.0, 0.5, 0.4568], ["Ga", 0.1667, 0.8333, 0.4568], ["Ga", 0.0, 0.0, 0.4568], ["Ga", 0.1667, 0.3333, 0.4568], ["Ga", 0.3333, 0.6667, 0.4568], ["Ga", 0.3333, 0.1667, 0.4568], ["Ga", 0.5, 0.5, 0.4568], ["Ga", 0.6667, 0.8333, 0.4568], ["Ga", 0.5, 0.0, 0.4568], ["Ga", 0.6667, 0.3333, 0.4568], ["Ga", 0.8333, 0.6667, 0.4568], ["Ga", 0.8333, 0.1667, 0.4568], ["N", 0.1667, 0.6667, 0.444], ["N", 0.3333, 1.0, 0.444], ["N", 0.1667, 0.1667, 0.444], ["N", 0.3333, 0.5, 0.444], ["N", 0.5, 0.8333, 0.444], ["N", 0.5, 0.3333, 0.444], ["N", 0.6667, 0.6667, 0.444], ["N", 0.8333, 1.0, 0.444], ["N", 0.6667, 0.1667, 0.444], ["N", 0.8333, 0.5, 0.444], ["N", 0.0, 0.8333, 0.444], ["N", 1.0, 0.3333, 0.444], ["Ga", 0.1667, 0.6667, 0.4049], ["Ga", 0.3333, 1.0, 0.4049], ["Ga", 0.1667, 0.1667, 0.4049], ["Ga", 0.3333, 0.5, 0.4049], ["Ga", 0.5, 0.8333, 0.4049], ["Ga", 0.5, 0.3333, 0.4049], ["Ga", 0.6667, 0.6667, 0.4049], ["Ga", 0.8333, 1.0, 0.4049], ["Ga", 0.6667, 0.1667, 0.4049], ["Ga", 0.8333, 0.5, 0.4049], ["Ga", 0.0, 0.8333, 0.4049], ["Ga", 1.0, 0.3333, 0.4049], ["N", 0.0, 0.5, 0.3921], ["N", 0.1667, 0.8333, 0.3921], ["N", 0.0, 0.0, 0.3921], ["N", 0.1667, 0.3333, 0.3921], ["N", 0.3333, 0.6667, 0.3921], ["N", 0.3333, 0.1667, 0.3921], ["N", 0.5, 0.5, 0.3921], ["N", 0.6667, 0.8333, 0.3921], ["N", 0.5, 0.0, 0.3921], ["N", 0.6667, 0.3333, 0.3921], ["N", 0.8333, 0.6667, 0.3921], ["N", 0.8333, 0.1667, 0.3921], ["Ga", 0.0, 0.5, 0.353], ["Ga", 0.1667, 0.8333, 0.353], ["Ga", 0.0, 0.0, 0.353], ["Ga", 0.1667, 0.3333, 0.353], ["Ga", 0.3333, 0.6667, 0.353], ["Ga", 0.3333, 0.1667, 0.353], ["Ga", 0.5, 0.5, 0.353], ["Ga", 0.6667, 0.8333, 0.353], ["Ga", 0.5, 0.0, 0.353], ["Ga", 0.6667, 0.3333, 0.353], ["Ga", 0.8333, 0.6667, 0.353], ["Ga", 0.8333, 0.1667, 0.353], ["N", 0.1667, 0.6667, 0.3402], ["N", 0.3333, 1.0, 0.3402], ["N", 0.1667, 0.1667, 0.3402], ["N", 0.3333, 0.5, 0.3402], ["N", 0.5, 0.8333, 0.3402], ["N", 0.5, 0.3333, 0.3402], ["N", 0.6667, 0.6667, 0.3402], ["N", 0.8333, 1.0, 0.3402], ["N", 0.6667, 0.1667, 0.3402], ["N", 0.8333, 0.5, 0.3402], ["N", 0.0, 0.8333, 0.3402], ["N", 1.0, 0.3333, 0.3402], ["H", 0.3333, 1.0, 0.3199], ["H", 0.1667, 0.1667, 0.3199], ["H", 0.3333, 0.5, 0.3199], ["H", 0.5, 0.8333, 0.3199], ["H", 0.6667, 0.6667, 0.3199], ["H", 0.6667, 0.1667, 0.3199], ["H", 0.8333, 0.5, 0.3199], ["H", 0.0, 0.8333, 0.3199], ["H", 1.0, 0.3333, 0.3199], ["Ga", 0.9954, 0.4984, 0.997], ["Ga", 0.1649, 0.83, 0.0072], ["Ga", 0.0063, 0.0037, 0.0012], ["Ga", 0.1696, 0.3419, 0.9999], ["Ga", 0.3384, 0.6729, 0.9966], ["Ga", 0.2997, 0.1549, 0.9988], ["Ga", 0.5036, 0.5018, 0.0009], ["Ga", 0.6691, 0.8328, 0.0015], ["Ga", 0.4969, 0.0024, 0.9996], ["Ga", 0.656, 0.325, 0.9983], ["Ga", 0.833, 0.6658, 0.0008], ["Ga", 0.8472, 0.1625, 0.998], ["N", 0.1663, 0.6636, 0.0121], ["N", 0.3287, 0.0032, 0.0126], ["N", 0.1613, 0.1782, 0.0165], ["N", 0.3376, 0.507, 0.0116], ["N", 0.5015, 0.8383, 0.0121], ["N", 0.4862, 0.3224, 0.0107], ["N", 0.6678, 0.666, 0.0146], ["N", 0.8358, 0.9949, 0.0138], ["N", 0.6716, 0.165, 0.0108], ["N", 0.8253, 0.4939, 0.0114], ["N", 0.999, 0.8314, 0.0139], ["N", 0.0022, 0.3391, 0.0125], ["Ga", 0.1665, 0.6632, 0.0518], ["Ga", 0.3347, 0.0027, 0.0525], ["Ga", 0.1667, 0.1689, 0.0535], ["Ga", 0.3333, 0.5005, 0.0511], ["Ga", 0.4999, 0.8336, 0.0513], ["Ga", 0.4978, 0.3315, 0.0508], ["Ga", 0.6669, 0.6668, 0.0526], ["Ga", 0.8337, 0.0, 0.0521], ["Ga", 0.6689, 0.1669, 0.0506], ["Ga", 0.8324, 0.4985, 0.0509], ["Ga", 0.9979, 0.8332, 0.053], ["Ga", 0.0005, 0.3337, 0.0512], ["N", 0.0, 0.5, 0.0647], ["N", 0.1667, 0.8333, 0.0647], ["N", 0.0, 0.0, 0.0647], ["N", 0.1667, 0.3333, 0.0647], ["N", 0.3333, 0.6667, 0.0647], ["N", 0.3333, 0.1667, 0.0647], ["N", 0.5, 0.5, 0.0647], ["N", 0.6667, 0.8333, 0.0647], ["N", 0.5, 0.0, 0.0647], ["N", 0.6667, 0.3333, 0.0647], ["N", 0.8333, 0.6667, 0.0647], ["N", 0.8333, 0.1667, 0.0647], ["Ga", 0.0, 0.5, 0.1038], ["Ga", 0.1667, 0.8333, 0.1038], ["Ga", 0.0, 0.0, 0.1038], ["Ga", 0.1667, 0.3333, 0.1038], ["Ga", 0.3333, 0.6667, 0.1038], ["Ga", 0.3333, 0.1667, 0.1038], ["Ga", 0.5, 0.5, 0.1038], ["Ga", 0.6667, 0.8333, 0.1038], ["Ga", 0.5, 0.0, 0.1038], ["Ga", 0.6667, 0.3333, 0.1038], ["Ga", 0.8333, 0.6667, 0.1038], ["Ga", 0.8333, 0.1667, 0.1038], ["N", 0.1667, 0.6667, 0.1166], ["N", 0.3333, 1.0, 0.1166], ["N", 0.1667, 0.1667, 0.1166], ["N", 0.3333, 0.5, 0.1166], ["N", 0.5, 0.8333, 0.1166], ["N", 0.5, 0.3333, 0.1166], ["N", 0.6667, 0.6667, 0.1166], ["N", 0.8333, 1.0, 0.1166], ["N", 0.6667, 0.1667, 0.1166], ["N", 0.8333, 0.5, 0.1166], ["N", 0.0, 0.8333, 0.1166], ["N", 1.0, 0.3333, 0.1166], ["Ga", 0.1667, 0.6667, 0.1557], ["Ga", 0.3333, 1.0, 0.1557], ["Ga", 0.1667, 0.1667, 0.1557], ["Ga", 0.3333, 0.5, 0.1557], ["Ga", 0.5, 0.8333, 0.1557], ["Ga", 0.5, 0.3333, 0.1557], ["Ga", 0.6667, 0.6667, 0.1557], ["Ga", 0.8333, 1.0, 0.1557], ["Ga", 0.6667, 0.1667, 0.1557], ["Ga", 0.8333, 0.5, 0.1557], ["Ga", 0.0, 0.8333, 0.1557], ["Ga", 1.0, 0.3333, 0.1557], ["N", 0.0, 0.5, 0.1685], ["N", 0.1667, 0.8333, 0.1685], ["N", 0.0, 0.0, 0.1685], ["N", 0.1667, 0.3333, 0.1685], ["N", 0.3333, 0.6667, 0.1685], ["N", 0.3333, 0.1667, 0.1685], ["N", 0.5, 0.5, 0.1685], ["N", 0.6667, 0.8333, 0.1685], ["N", 0.5, 0.0, 0.1685], ["N", 0.6667, 0.3333, 0.1685], ["N", 0.8333, 0.6667, 0.1685], ["N", 0.8333, 0.1667, 0.1685], ["Ga", 0.0, 0.5, 0.2076], ["Ga", 0.1667, 0.8333, 0.2076], ["Ga", 0.0, 0.0, 0.2076], ["Ga", 0.1667, 0.3333, 0.2076], ["Ga", 0.3333, 0.6667, 0.2076], ["Ga", 0.3333, 0.1667, 0.2076], ["Ga", 0.5, 0.5, 0.2076], ["Ga", 0.6667, 0.8333, 0.2076], ["Ga", 0.5, 0.0, 0.2076], ["Ga", 0.6667, 0.3333, 0.2076], ["Ga", 0.8333, 0.6667, 0.2076], ["Ga", 0.8333, 0.1667, 0.2076], ["N", 0.1667, 0.6667, 0.2204], ["N", 0.3333, 1.0, 0.2204], ["N", 0.1667, 0.1667, 0.2204], ["N", 0.3333, 0.5, 0.2204], ["N", 0.5, 0.8333, 0.2204], ["N", 0.5, 0.3333, 0.2204], ["N", 0.6667, 0.6667, 0.2204], ["N", 0.8333, 1.0, 0.2204], ["N", 0.6667, 0.1667, 0.2204], ["N", 0.8333, 0.5, 0.2204], ["N", 0.0, 0.8333, 0.2204], ["N", 1.0, 0.3333, 0.2204], ["H", 0.3333, 1.0, 0.2407], ["H", 0.1667, 0.1667, 0.2407], ["H", 0.3333, 0.5, 0.2407], ["H", 0.5, 0.8333, 0.2407], ["H", 0.6667, 0.6667, 0.2407], ["H", 0.6667, 0.1667, 0.2407], ["H", 0.8333, 0.5, 0.2407], ["H", 0.0, 0.8333, 0.2407], ["H", 1.0, 0.3333, 0.2407], ["Sr", 0.7268, 0.0831, 0.638], ["N", 0.9108, 0.2701, 0.7613], ["O", 0.6296, 0.4969, 0.8417], ["O", 0.3211, 0.2809, 0.6804], ["Sr", 0.7405, 0.7482, 0.6835], ["O", 0.1718, 0.3279, 0.7802], ["O", 0.8326, 0.9501, 0.8416], ["O", 0.5931, 0.1232, 0.9194], ["O", 0.5554, 0.5315, 0.9652], ["O", 0.0052, 0.3237, 0.9075], ["Sr", 0.8293, 0.2908, 0.9379], ["Si", 0.1578, 0.6787, 0.607], ["N", 0.5663, 0.8434, 0.8619], ["N", 0.8997, 0.1459, 0.9632], ["Si", 0.4841, 0.4245, 0.8579], ["O", 0.2954, 0.1636, 0.781], ["Si", 0.0894, 0.7296, 0.6609], ["O", 0.6644, 0.8745, 0.6574], ["Si", 0.2372, 0.6384, 0.7498], ["O", 0.5255, 0.3998, 0.8882], ["O", 0.1869, 0.6945, 0.6396], ["O", 0.9977, 0.3636, 0.6954], ["O", 0.022, 0.0607, 0.766], ["Si", 0.3, 0.2108, 0.7113], ["O", 0.7199, 0.6306, 0.7688], ["Si", 0.5108, 0.1457, 0.9442], ["N", 0.1233, 0.6231, 0.7256], ["O", 0.1717, 0.8285, 0.5972], ["O", 0.5851, 0.6445, 0.7279], ["O", 0.0909, 0.1993, 0.8731], ["Si", 0.4155, 0.4479, 0.6694], ["O", 0.3634, 0.1492, 0.6008], ["Si", 0.9737, 0.6734, 0.8415], ["O", 0.3209, 0.5542, 0.7432], ["Sr", 0.7318, 0.7089, 0.8151], ["Si", 0.9918, 0.5019, 0.706], ["O", 0.9971, 0.1721, 0.64], ["O", 0.8684, 0.1587, 0.5963], ["N", 0.6395, 0.8179, 0.7738], ["Si", 0.5381, 0.9484, 0.8374], ["O", 0.2987, 0.6755, 0.5965], ["N", 0.5804, 0.647, 0.5915], ["O", 0.3797, 0.3684, 0.7286], ["Si", 0.6909, 0.678, 0.9534], ["O", 0.0066, 0.5792, 0.6759], ["O", 0.155, 0.3044, 0.5972], ["Sr", 0.7905, 0.365, 0.8264], ["O", 0.6743, 0.8087, 0.9649], ["O", 0.1345, 0.5455, 0.7759], ["N", 0.6411, 0.3299, 0.5998], ["Si", 0.5231, 0.1699, 0.6112], ["O", 0.4947, 0.8961, 0.8068], ["Si", 0.262, 0.8225, 0.862], ["O", 0.3494, 0.6912, 0.9609], ["O", 0.9928, 0.3481, 0.8121], ["Sr", 0.152, 0.9562, 0.9301], ["O", 0.8368, 0.6932, 0.9643], ["Sr", 0.2707, 0.9263, 0.7899], ["Sr", 0.166, 0.9981, 0.6341], ["Si", 0.4195, 0.5318, 0.7235], ["O", 0.9181, 0.634, 0.8115], ["O", 0.4247, 0.5429, 0.858], ["Sr", 0.5184, 0.3665, 0.7679], ["O", 0.2353, 0.8869, 0.8888], ["Sr", 0.4155, 0.4205, 0.9274], ["Sr", 0.4644, 0.1503, 0.8819], ["Si", 0.4328, 0.6831, 0.8729], ["O", 0.0167, 0.0268, 0.5983], ["O", 0.5379, 0.161, 0.6434], ["N", 0.0035, 0.5355, 0.6007], ["O", 0.8331, 0.4572, 0.7153], ["Si", 0.7401, 0.2274, 0.7663], ["O", 0.9737, 0.7554, 0.646], ["Si", 0.0558, 0.1639, 0.9551], ["Sr", 0.1764, 0.5422, 0.9311], ["Sr", 0.9129, 0.5891, 0.7604], ["O", 0.3619, 0.2765, 0.8477], ["O", 0.2904, 0.6908, 0.8634], ["O", 0.1987, 0.8731, 0.6745], ["Sr", 0.0763, 0.0049, 0.8515], ["O", 0.5315, 0.0336, 0.5987], ["Sr", 0.4727, 0.7174, 0.6319], ["Si", 0.1556, 0.1711, 0.7846], ["O", 0.6762, 0.6686, 0.9218], ["Si", 0.9918, 0.1801, 0.8975], ["O", 0.3839, 0.1613, 0.9312], ["O", 0.3269, 0.4655, 0.645], ["Si", 0.7443, 0.9926, 0.861], ["N", 0.6904, 0.0954, 0.8443], ["O", 0.0523, 0.121, 0.9225], ["O", 0.8267, 0.0547, 0.8902], ["Si", 0.0471, 0.3751, 0.7813], ["O", 0.3998, 0.9577, 0.8482], ["N", 0.3616, 0.8054, 0.7591], ["Sr", 0.4356, 0.3982, 0.6125], ["O", 0.4191, 0.1671, 0.715], ["O", 0.395, 0.5463, 0.6922], ["Si", 0.011, 0.1666, 0.6083], ["Si", 0.0268, 0.9572, 0.7411], ["O", 0.0967, 0.8708, 0.7542], ["O", 0.91, 0.7624, 0.8556], ["Si", 0.5312, 0.8867, 0.7718], ["Sr", 0.7694, 0.591, 0.8871], ["O", 0.1462, 0.7923, 0.8389], ["Sr", 0.9445, 0.161, 0.7209], ["N", 0.853, 0.8587, 0.732], ["N", 0.1207, 0.0614, 0.9698], ["N", 0.1355, 0.0855, 0.7183], ["Sr", 0.7914, 0.5572, 0.6225], ["O", 0.1858, 0.3308, 0.9609], ["O", 0.6221, 0.2846, 0.9613], ["N", 0.7128, 0.3447, 0.7803], ["O", 0.4101, 0.6487, 0.9044], ["N", 0.5795, 0.4962, 0.66], ["Sr", 0.8367, 0.0592, 0.7976], ["Sr", 0.546, 0.862, 0.9327], ["Sr", 0.2757, 0.9069, 0.7189], ["Sr", 0.611, 0.314, 0.6856], ["O", 0.9947, 0.5007, 0.961], ["O", 0.459, 0.0062, 0.9631], ["N", 0.6272, 0.0588, 0.7631], ["Sr", 0.1826, 0.36, 0.8371], ["Si", 0.7068, 0.75, 0.7514], ["O", 0.0901, 0.1284, 0.8142], ["Sr", 0.0949, 0.4242, 0.6502], ["O", 0.9384, 0.5448, 0.8612]]}, "definitions": "The barrier for holes is the channel's valence edge less the insulator's, and that for electrons is the insulator's conduction edge less the channel's. By our own rule, the glass's valence edge passes over one filled level for every 20 anions, which in oxides usually puts it 0.2 to 0.7 eV under the highest, and with nitrogen can put it further. Its conduction edge passes over up to as many empty levels that are spread over fewer than ten atoms.", "notes_on_the_results": {"known_limit": "Against 12 measured cases on GaN and SiC, ten of this method's conduction edges were within about 0.8 eV, as often high as low. MgO's was about 3 eV too low, and that of an oxide of Al and Ti 1.5 eV too high. So a change in the barrier for electrons between insulators was no better than predicting none. "}, "run_times": ["r²SCAN and HSE06 on the channel's crystal (4 atoms): 11 s on 16 vCPUs (Intel Xeon).", "melt, quench and vibrations of the glass with PET-MAD, 6 runs (109 atoms): 3,058 to 3,167 s each on 4 vCPUs (AMD EPYC).", "r²SCAN relaxation of the glass in the DFT code, 6 runs (109 atoms): 121 to 418 s each on 16 vCPUs (AMD EPYC, Intel Xeon).", "levels of the glass in the DFT code, once with HSE06 and twice with dielectric-dependent PBE0, 6 runs (109 atoms): 290 to 366 s each on 16 vCPUs (Intel Xeon).", "melt and quench of the insulator on the channel with PET-MAD, 10 runs (294 atoms): 834 to 1,782 s each on 16 vCPUs (AMD EPYC, Intel Xeon).", "r²SCAN relaxation of the stack in the DFT code, 10 runs (384 atoms): 383 to 1,456 s each on 16 vCPUs (Intel Xeon)."]}